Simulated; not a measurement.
{"formula": "Pd4GeSi3", "space_group": "Pm", "property": "plasma frequency and Fermi velocity", "method": {"name": "r²SCAN", "program": "The DFT code and BoltzTraP2 26.3.1", "known_error": "In our tests on 28 metals, its plasma frequencies missed the measured ones by 13% in the median and were mostly too high, most of all in the magnets Fe and FeSn, at 1.7 and 2.6 times the measured."}, "notes": ["BoltzTraP2 interpolated the bands from 468 irreducible k-points. The sums over the Fermi surface are at 300 K, without spin–orbit coupling. The plasma frequency is Drude's, unscreened. All electrons are taken to have one mean free path λ, which isn't calculated. Correlations that make electrons heavier are left out."], "structure": {"cell": {"a": 5.63, "b": 3.477, "c": 6.175, "beta": 90.06}, "sites": [["Pd", "1a", 0, 0, 0], ["Pd", "1a", 0.4939, 0, 0.8867], ["Pd", "1b", 0.0093, 0.5, 0.3717], ["Pd", "1b", 0.4959, 0.5, 0.4936], ["Ge", "1a", 0.8231, 0, 0.6137], ["Si", "1a", 0.3223, 0, 0.2614], ["Si", "1b", 0.1808, 0.5, 0.7642], ["Si", "1b", 0.6801, 0.5, 0.1167]], "relaxed_in": "r²SCAN", "starting_structure": "a calculated one from the Open Quantum Materials Database"}, "values": {"plasma_frequency_eV": 5.26, "rms_fermi_velocity_1e5_m_per_s": 8.1, "resistivity_times_mean_free_path_1e-16_ohm_m2": 14.8, "lowest_plasma_frequency_eV": 4.82, "highest_plasma_frequency_eV": 5.84, "resistivity_times_mean_free_path_along_best_axis_1e-16_ohm_m2": 11.8, "resistivity_times_mean_free_path_along_worst_axis_1e-16_ohm_m2": 18.2}, "ground_state": {"method": "r²SCAN", "program": "dft", "energy_above_hull_meV_per_atom": 30, "magnetic_order": "none"}, "notes_on_the_results": {"notes": ["The plasma frequency is 5.84 eV at 3° from a, 5.08 along b and 4.82 at 3° from the normal to the ab plane, with a root mean square of 5.26. On their own k-mesh, these sums have 0.24 states per eV and atom at the Fermi level.", "The resistivity times λ is 11.8 × 10⁻¹⁶ Ω m² at 3° from a, 15.9 along b and 18.2 at 3° from the normal to the ab plane, with a harmonic mean of 14.8."]}, "run_times": {"this_property": ["r²SCAN single point with band energies, 3 runs (8 atoms, 360 k-points): from 12 s (bands at 168 k-points) to 17 s (bands at 468 k-points) on 16 vCPUs (AMD EPYC), summing to 43 s.", "BoltzTraP2, band interpolation and Boltzmann transport, 2 runs (8 atoms, 4 bands): 7 s (168 irreducible k-points) and 8 s (468 irreducible k-points) on 4 vCPUs (AMD EPYC).", "Together these used 12 vCPU-minutes."]}}